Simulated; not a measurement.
{"formula": "RbBaNbS4", "space_group": "P2_1/m", "property": "Bader charges", "method": {"name": "r²SCAN+rVV10, with Bader's analysis of the density", "program": "our DFT code", "known_error": "In our tests on over 100 crystals, our DFT code's and VASP's mean charges of an element differed by 0.01 e in the median, and by about 0.3 e at most, in perchlorates, where our DFT code's match a calculation with all the electrons."}, "notes": ["A Bader charge is not an oxidation state: in a salt it's usually smaller, and in an alloy it also counts how the atoms share the space.", "Our own script averages the atoms' charges, and gives any maximum of the density on a bond between two like atoms of a non-metal or metalloid to those atoms.", "The remaining notes are on the crystal's structure and ground state.", "The gap in r²SCAN+rVV10 is typically 20 to 30% too narrow, by our tests."], "caution": "The crystal's structure or ground state is in some doubt; see the notes after the results.", "structure": {"cell": {"a": 7.173, "b": 6.92, "c": 9.107, "beta": 108.1}, "sites": [["Rb", "2e", 0.2034, 0.25, 0.4271], ["Ba", "2e", 0.2694, 0.25, 0.9507], ["Nb", "2e", 0.7007, 0.25, 0.7973], ["S", "2e", 0.8776, 0.25, 0.0535], ["S", "2e", 0.9032, 0.25, 0.6486], ["S", "4f", 0.5041, 0.008, 0.2489]], "relaxed_in": "r²SCAN+rVV10", "starting_structure": "a calculated one from the Alexandria database"}, "values": {"mean_charges_e": {"Rb": 0.84, "Ba": 1.5, "Nb": 1.9, "S": -1.06}, "mean_basin_volumes_Å3": {"Rb": 28.7, "Ba": 27.1, "Nb": 14.1, "S": 36.0}}, "ground_state": {"method": "r²SCAN+rVV10", "program": "our DFT code", "energy_above_hull_meV_per_atom": 23, "magnetic_order": "none"}, "notes_on_the_results": {"notes": ["The remaining notes are on the crystal's structure and ground state.", "The crystal lies 23 meV per atom above another structure of this formula, one built by analogy with a form of RbBaTaS₄, in space group Pnma."]}, "run_times": {"this_property": ["Our DFT code, r²SCAN+rVV10 single point with Bader charges (14 atoms, 96 k-points): 24 s on 16 vCPUs (Intel Xeon)."]}}